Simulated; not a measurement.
{"formula": "SrMo2O5(SeO3)2", "space_group": "P-1", "property": "Raman spectrum", "method": {"name": "harmonic modes at Γ, from force constants by displacements in r²SCAN+rVV10, and Born charges and Raman tensors by perturbation theory in r²SCAN, with Placzek's formula for a powder's areas at 532 nm and 300 K, off resonance", "program": "The DFT code, with our own scripts for the modes, their symmetries and their areas", "known_error": "In our tests on 40 insulators, half of 110 measured Raman lines were met within 1.4%, and nine in ten within 7%; the line of largest area was the one that is measured strongest in 8 of 10 crystals (whose spectra we took from memory), and no efficiency was set against a measured one."}, "notes": ["Strongest means of largest area. Widths aren't calculated, and a narrow line may stand taller.", "Only a few kinds of bond are examined in naming a mode's motion, so it may also stretch others.", "The remaining notes are on the crystal's structure and ground state.", "The gap in r²SCAN+rVV10 is typically 20 to 30% too narrow, by our tests."], "caution": "Some of these results are doubtful; see the notes after them.", "structure": {"cell": {"a": 7.782, "b": 8.14, "c": 8.801, "alpha": 83.16, "beta": 65.33, "gamma": 66.4}, "sites": [["Sr", "2i", 0.0748, 0.2241, 0.4748], ["Mo", "2i", 0.2232, 0.9664, 0.0503], ["Mo", "2i", 0.2301, 0.3736, 0.8031], ["Se", "2i", 0.256, 0.5508, 0.1455], ["Se", "2i", 0.2687, 0.7699, 0.6843], ["O", "2i", 0.0984, 0.5217, 0.0647], ["O", "2i", 0.1063, 0.9027, 0.8713], ["O", "2i", 0.1199, 0.7809, 0.1948], ["O", "2i", 0.14, 0.6293, 0.7153], ["O", "2i", 0.1703, 0.4846, 0.3384], ["O", "2i", 0.1864, 0.8967, 0.5476], ["O", "2i", 0.2335, 0.1691, 0.9248], ["O", "2i", 0.2598, 0.0296, 0.2091], ["O", "2i", 0.2769, 0.2803, 0.6176], ["O", "2i", 0.4506, 0.802, 0.9293], ["O", "2i", 0.4537, 0.3881, 0.7779]], "relaxed_in": "r²SCAN+rVV10", "starting_structure": "a measured one from the Crystallography Open Database"}, "values": {"lines_allowed_by_symmetry": 48, "strongest_line_cm-1": 969, "strongest_line_percent_of_area": 19, "strongest_line_efficiency_1e-9_per_cm_per_sr": 510, "total_efficiency_1e-9_per_cm_per_sr": 2700, "lines": [{"frequency_cm-1": 71, "symmetry": "Ag", "area_percent_of_strongest": 3, "kinetic_energy_and_motion": "Sr 54%, O 25%, Se 20%"}, {"frequency_cm-1": 91, "symmetry": "Ag", "area_percent_of_strongest": 1, "kinetic_energy_and_motion": "Mo 50%, O 30%"}, {"frequency_cm-1": 97, "symmetry": "Ag", "area_percent_of_strongest": 3, "kinetic_energy_and_motion": "Mo 50%, Se 21%, O 20%"}, {"frequency_cm-1": 109, "symmetry": "Ag", "area_percent_of_strongest": 11, "kinetic_energy_and_motion": "O 42%, Se 29%, Mo 24%"}, {"frequency_cm-1": 110, "symmetry": "Ag", "area_percent_of_strongest": 17, "kinetic_energy_and_motion": "O 33%, Se 28%, Mo 23%"}, {"frequency_cm-1": 112, "symmetry": "Ag", "area_percent_of_strongest": 4, "kinetic_energy_and_motion": "Sr 44%, O 23%, Mo 20%"}, {"frequency_cm-1": 120, "symmetry": "Ag", "area_percent_of_strongest": 4, "kinetic_energy_and_motion": "Se 49%, O 23%, Sr 21%"}, {"frequency_cm-1": 126, "symmetry": "Ag", "area_percent_of_strongest": 4, "kinetic_energy_and_motion": "Mo 37%, O 36%, Se 23%"}, {"frequency_cm-1": 139, "symmetry": "Ag", "area_percent_of_strongest": 6, "kinetic_energy_and_motion": "O 41%, Mo 28%, Se 24%"}, {"frequency_cm-1": 150, "symmetry": "Ag", "area_percent_of_strongest": 3, "kinetic_energy_and_motion": "O 46%, Se 24%, Sr 21%"}, {"frequency_cm-1": 156, "symmetry": "Ag", "area_percent_of_strongest": 4, "kinetic_energy_and_motion": "O 68%, Se 19%"}, {"frequency_cm-1": 166, "symmetry": "Ag", "area_percent_of_strongest": 1, "kinetic_energy_and_motion": "O 64%, Sr 22%"}, {"frequency_cm-1": 174, "symmetry": "Ag", "area_percent_of_strongest": 4, "kinetic_energy_and_motion": "O 47%, Mo 22%, Se 20%"}, {"frequency_cm-1": 176, "symmetry": "Ag", "area_percent_of_strongest": 3, "kinetic_energy_and_motion": "O 63%, Se 27%"}, {"frequency_cm-1": 182, "symmetry": "Ag", "area_percent_of_strongest": 5, "kinetic_energy_and_motion": "O 61%, Se 18%"}, {"frequency_cm-1": 190, "symmetry": "Ag", "area_percent_of_strongest": 25, "kinetic_energy_and_motion": "O 63%, Mo 20%, Se 16%"}, {"frequency_cm-1": 190, "symmetry": "Ag", "area_percent_of_strongest": 5, "kinetic_energy_and_motion": "O 72%"}, {"frequency_cm-1": 205, "symmetry": "Ag", "area_percent_of_strongest": 2, "kinetic_energy_and_motion": "O 86%"}, {"frequency_cm-1": 206, "symmetry": "Ag", "area_percent_of_strongest": 4, "kinetic_energy_and_motion": "O 38%, Sr 31%, Se 18%"}, {"frequency_cm-1": 225, "symmetry": "Ag", "area_percent_of_strongest": "<1", "kinetic_energy_and_motion": "O 74%"}, {"frequency_cm-1": 256, "symmetry": "Ag", "area_percent_of_strongest": 22, "kinetic_energy_and_motion": "O 69%, Mo 16%"}, {"frequency_cm-1": 262, "symmetry": "Ag", "area_percent_of_strongest": 19, "kinetic_energy_and_motion": "O 78%"}, {"frequency_cm-1": 265, "symmetry": "Ag", "area_percent_of_strongest": 6, "kinetic_energy_and_motion": "O 68%, Mo 16%, Se 15%"}, {"frequency_cm-1": 271, "symmetry": "Ag", "area_percent_of_strongest": 12, "kinetic_energy_and_motion": "O 83%"}, {"frequency_cm-1": 292, "symmetry": "Ag", "area_percent_of_strongest": 4, "kinetic_energy_and_motion": "O 68%, Se 21%"}, {"frequency_cm-1": 317, "symmetry": "Ag", "area_percent_of_strongest": 6, "kinetic_energy_and_motion": "O 78%"}, {"frequency_cm-1": 328, "symmetry": "Ag", "area_percent_of_strongest": 9, "kinetic_energy_and_motion": "O 83%"}, {"frequency_cm-1": 347, "symmetry": "Ag", "area_percent_of_strongest": 5, "kinetic_energy_and_motion": "O 84%"}, {"frequency_cm-1": 354, "symmetry": "Ag", "area_percent_of_strongest": 2, "kinetic_energy_and_motion": "O 89%"}, {"frequency_cm-1": 365, "symmetry": "Ag", "area_percent_of_strongest": 2, "kinetic_energy_and_motion": "O 96%"}, {"frequency_cm-1": 382, "symmetry": "Ag", "area_percent_of_strongest": 6, "kinetic_energy_and_motion": "O 73%, Mo 22%"}, {"frequency_cm-1": 389, "symmetry": "Ag", "area_percent_of_strongest": 9, "kinetic_energy_and_motion": "O 74%, Mo 21%"}, {"frequency_cm-1": 408, "symmetry": "Ag", "area_percent_of_strongest": 17, "kinetic_energy_and_motion": "O 76%, Mo 19%"}, {"frequency_cm-1": 468, "symmetry": "Ag", "area_percent_of_strongest": 14, "kinetic_energy_and_motion": "O 93%"}, {"frequency_cm-1": 480, "symmetry": "Ag", "area_percent_of_strongest": 3, "kinetic_energy_and_motion": "O 97%"}, {"frequency_cm-1": 533, "symmetry": "Ag", "area_percent_of_strongest": 1, "kinetic_energy_and_motion": "O 85%"}, {"frequency_cm-1": 550, "symmetry": "Ag", "area_percent_of_strongest": 5, "kinetic_energy_and_motion": "O 86%"}, {"frequency_cm-1": 642, "symmetry": "Ag", "area_percent_of_strongest": 25, "kinetic_energy_and_motion": "O 88%; stretches Se–O"}, {"frequency_cm-1": 643, "symmetry": "Ag", "area_percent_of_strongest": 1, "kinetic_energy_and_motion": "O 90%; stretches Se–O and Mo–O"}, {"frequency_cm-1": 725, "symmetry": "Ag", "area_percent_of_strongest": 6, "kinetic_energy_and_motion": "O 89%; stretches Se–O"}, {"frequency_cm-1": 743, "symmetry": "Ag", "area_percent_of_strongest": 46, "kinetic_energy_and_motion": "O 89%; stretches Se–O"}, {"frequency_cm-1": 809, "symmetry": "Ag", "area_percent_of_strongest": 10, "kinetic_energy_and_motion": "O 90%; stretches Mo–O"}, {"frequency_cm-1": 871, "symmetry": "Ag", "area_percent_of_strongest": 20, "kinetic_energy_and_motion": "O 86%; stretches Se–O"}, {"frequency_cm-1": 875, "symmetry": "Ag", "area_percent_of_strongest": 9, "kinetic_energy_and_motion": "O 87%; stretches Se–O"}, {"frequency_cm-1": 903, "symmetry": "Ag", "area_percent_of_strongest": 12, "kinetic_energy_and_motion": "O 82%, Mo 17%; stretches Mo–O"}, {"frequency_cm-1": 926, "symmetry": "Ag", "area_percent_of_strongest": 20, "kinetic_energy_and_motion": "O 83%; stretches Mo–O"}, {"frequency_cm-1": 969, "symmetry": "Ag", "area_percent_of_strongest": 100, "kinetic_energy_and_motion": "O 90%; stretches Mo–O"}, {"frequency_cm-1": 987, "symmetry": "Ag", "area_percent_of_strongest": 20, "kinetic_energy_and_motion": "O 93%; stretches Mo–O"}], "optical_modes_by_where_symmetry_allows_them": {"Raman": "48Ag", "infrared": "45Au"}, "mean_electronic_permittivity": 3.84}, "ground_state": {"method": "r²SCAN+rVV10", "program": "dft", "energy_above_hull_meV_per_atom": 0, "magnetic_order": "none"}, "notes_on_the_results": {"notes": ["In the vibration at 969 cm⁻¹, with the largest move of an atom taken as 0.1 Å, the first-order changes of length include −0.02 to +0.03 Å for Se–O (1.66 to 1.75 Å long, and changing most at 1.75), −0.11 to +0.04 Å for Mo–O (1.71 to 2.05 Å long, and changing most at 1.72) and 0.00 to +0.08 Å for Sr–O (2.51 to 2.70 Å long, and changing most at 2.57).", "For the three strongest lines, the sites with at least 15% of the kinetic energy are: O9 (35%) and O11 (33%) in the Ag line at 969 cm⁻¹; O4 (27%), O2 (22%) and O1 (18%) in the Ag line at 743 cm⁻¹; O2 (26%), O3 (23%), O4 (20%) and O1 (16%) in the Ag line at 642 cm⁻¹. An element's sites are numbered in the structure's order.", "With a least direct gap of only 2.83 eV in r²SCAN+rVV10, the Raman strengths are rough, and in our test a gap of 1.2 eV gave ZnO the wrong strongest line. They grow fast as a gap narrows, so any error in the gap shows in them, and a laser of 2.33 eV that is near the real gap, or above it, gives other strengths, by resonance.", "A separate calculation of its harmonic spectrum, by frozen waves, found no imaginary mode at its own wavevectors."]}, "run_times": {"this_property": ["r²SCAN+rVV10 finite-difference Γ-point phonons with their ground state (32 atoms, 36 k-points): 35 s on one H100 GPU.", "r²SCAN DFPT permittivity and Born charges with their ground state (32 atoms, 36 k-points, further k-points of its own for the field's response): 75 s on 16 vCPUs (Intel Xeon).", "r²SCAN DFPT Raman tensors and χ⁽²⁾ with their ground state (32 atoms, 3×3×3 k-mesh, further k-points of its own for the field's response): 7.8 min on 16 vCPUs (Intel Xeon).", "Together these used 2.4 vCPU-hours and 35 s of an H100."]}}